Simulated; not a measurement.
{"formula": "Cu3P", "space_group": "P6_3cm", "property": "optical response and colour of a metal", "method": {"name": "r²SCAN", "program": "dft", "known_error": "In our tests on 21 metals, its reflectance near 633 nm missed the measured one by 4 percentage points in the median, but by 19 to 28 in copper, TiN and AuAl₂, and in an earlier test by 38 in VN."}, "notes": ["The spectrum is that of independent particles, without local fields or spin–orbit coupling. The free electrons' damping isn't calculated, but taken as 0.1 eV. The transitions between bands are smeared by 0.1 eV, and their lifetimes, which would smooth peaks and dips, are left out.", "A reflectance is a flat surface's at normal incidence, and the colour is that of its mirror reflection in daylight. They and ε are means over polarisations. The film is free-standing and has that mean ε, and the sunlight is AM1.5G. The sphere is far smaller than the wavelength, and a value for a range is a mean over photon energy.", "r²SCAN puts the filled d bands of Cu too high, so any transitions from them begin too low, in a true metal by some tenths of an eV.", "The lowest plasmon is taken as the first energy at which ε₁ rises through zero with an ε₂ under 2, or under 5 if that zero is sharp. The strongest peak of energy loss can lie far higher. Over 8 eV ε₁ often grazes zero, so the plasmon can be many eV wide, and another zero could have counted. Its energy hasn't been tested against measurement.", "The remaining notes are on the crystal's structure and ground state.", "A real form can lie above another if it is made at high pressure or temperature. DFT can also misrank two forms, as r²SCAN puts rutile above anatase, and hcp Co above bcc."], "caution": "The crystal's structure or ground state is in some doubt; see the notes after the results.", "structure": {"cell": {"a": 6.911, "c": 7.131}, "sites": [["Cu", "2a", 0, 0, 0], ["Cu", "4b", "1/3", "2/3", 0.138], ["Cu", "6c", 0.2725, 0, 0.25], ["Cu", "6c", 0.3827, 0, 0.9014], ["P", "6c", 0.3311, 0, 0.5763]], "relaxed_in": "r²SCAN", "starting_structure": "a calculated one from the Materials Project"}, "values": {"unscreened_plasma_energy_of_free_electrons_eV": 2.11, "polarisation_of_plasmon_and_onset": "none, as they are those of the mean ε", "lowest_plasmon_eV": 18.42, "interband_onset_eV": null, "reflectance_percent": {"450 nm": 53, "550 nm": 52, "633 nm": 49, "650 nm": 49}, "permittivity_at_633_nm": {"ε1": 14, "ε2": 21}, "interband_ε2": {"0.5 eV": 35, "0.75 eV": 19, "1 eV": 12, "1.25 eV": 14, "1.5 eV": 19, "2 eV": 21, "3 eV": 17, "5 eV": 7.8}, "colour_CIELAB": {"L*": 77, "a*": -2, "b*": -1, "C*": 2}, "sunlight_absorbed_by_an_opaque_piece_percent": 50, "daylight_through_a_10_nm_film_percent": 18, "width_of_hyperbolic_range_eV": 0.0, "absorption_of_a_small_sphere_in_water_um2_per_um3": {"400 to 700 nm": 11, "700 to 1350 nm": 3.4}, "mean_interband_ε2_from_800_to_2500_nm": 17}, "ground_state": {"method": "r²SCAN", "program": "dft", "energy_above_hull_meV_per_atom": 50, "magnetic_order": "none"}, "notes_on_the_results": {"notes": ["The free electrons' plasma energy is 2.11 eV (2.1 across c and 2.2 along c). The mean ε₁ first rises through zero at 0.63 eV, but with an ε₂ of 25 that is too damped to count as a plasmon. The lowest zero that is sharp, or has little loss, is the plasmon at 18.42 eV.", "Up to 8 eV, the mean ε₂ of the transitions between bands has local peaks of 24 at 2.3 eV and 7.7 at 7.3 eV. It is already over 1 at 0.3 eV, the lowest energy that is looked at, so no onset is given. A clear window, in which it stays under 1 just above the plasmon, is looked for only where the plasmon lies under 5 eV.", "At 633 nm, depending on the polarisation, it reflects 49% across c and 51% along c, a contrast of 3 points by the unrounded values.", "The absorption of a small sphere of it in water has no strong, clear peak between 0.5 and 5 eV, but rises to 63 μm² per μm³ by 5 eV. The sphere's plasmon needs ε₁ near −3.5 and a small ε₂.", "From 2.75 eV to 3.54 eV, ε₁ is negative for one polarisation and positive for another, and that is the widest of several such stretches. But to count as hyperbolic it has to be larger in size than ε₂ in both, and no such range is 0.05 eV wide. Within that stretch it comes nearest at 3.20 eV, where ε is 1.3 + 16i across c and −1.5 + 15i along c.", "The remaining notes are on the crystal's structure and ground state.", "Another structure of this formula, one built by analogy with a form of Cu₃As, in space group I-43d, lies 39 meV per atom below the crystal."]}, "run_times": {"this_property": ["r²SCAN single point with independent-particle optics (24 atoms, 294 k-points, 94 empty bands): 2.5 h on 16 vCPUs (AMD EPYC)."]}}